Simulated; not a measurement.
{"property": "core-level binding energies and their shifts (XPS)", "surface": "bare monoclinic HfO₂(-111)", "species": "HfCl4 (hafnium tetrachloride), adsorbed whole. Its Hf is bonded to 2 O of the surface; 2 of its Cl are each bonded to 1 Hf of the surface; 1 of its Cl is bonded to 2 Hf of the surface.", "structure_from": "r²SCAN+rVV10 in our DFT code relaxed it, after a search with a learned potential. It's the lowest structure found in which the adsorbate stays whole, and its reactions, which may lead lower, weren't searched for. In that functional it lies at -3.48 eV from the clean slab and the free adsorbate.", "series": ["Core levels after adsorption of compounds of Hf on bare monoclinic HfO₂(-111), changing the ligands", "Core levels after adsorption of the compounds MCl4 on bare monoclinic HfO₂(-111), changing the central atom M", "Core levels after adsorption of HfCl4 on bare oxides, changing the oxide", "Core levels after adsorption of HfCl4 on bare HfO₂, changing its form and face", "Core levels after adsorption of HfCl4 on monoclinic HfO₂(-111), changing how the surface is ended"], "slab": "The slab was cut from the bulk crystal, with 3 trilayers, of which the lowest is held. Its back is bare and relaxed. Here its cell has 72 O, 37 Hf and 4 Cl in all, on 1.31 nm², which makes 0.76 of the added species per nm².", "definition": "A binding energy is the energy that takes one electron out of that atom's core shell, with the other electrons relaxed and the nuclei held, as in the main line of an X-ray photoelectron spectrum (XPS). It counts from the clean face's vacuum level, with the substrate's own lines held where they are on the clean face, as spectra are aligned in practice. A measured spectrum counts from the sample's Fermi level, and so lies several eV lower, so it's the distances between the lines here, the substrate's included, that compare with one. A shift is this line less the other, so that a positive one is a higher binding energy. Its initial-state part is the change in the depth of the shell's Kohn–Sham level without a hole, and its final-state part is the rest, which is negative where the hole is better screened. Satellites, multiplets and vibrations are left out.", "method": "Plane-wave PAW DFT in VASP 6.6.1, in r²SCAN, HSE06 and PBEsol, all on that one structure, with a cutoff of 450 eV, real-space projectors, Gaussian smearing of 0.05 eV, the Γ point, and the Coulomb kernel cut off across the vacuum. The PAW files are O, Hf_sv_GW and Cl_GW. Each energy is the difference of two self-consistent total energies, with and without the hole (ΔSCF). The hole is spherical and has no spin, and the rest of the core is frozen. The runs have no spin. The electron leaves the slab. Our own classical correction turns the thin slab, with a hole in every cell, into a thick solid with one hole. It treats the hole as a charge in a layered dielectric (after Komsa and Pasquarello, Phys. Rev. Lett. 110, 095505, 2013), whose permittivity is the slab's own answer to a field in r²SCAN. With a hole the bands' fillings are held, with few or no empty bands, so VASP's warnings of too few bands and of their order are expected. The energy is minimised until a step gains under 3 meV, or for at most 16 steps (twice, if those still gain over 30), in PBEsol from the ground state's orbitals, and then in each other functional from the last one's. That aims at the state which grows out of the ground state, though where the hole pulls an empty level down, electrons can drift into it. Charges are Bader's, from critic2, and count the hole's own. They're only a rough guide to a shift, since a hole makes its atom's basin swell, and the border between two atoms of one element moves easily. So a species' gain of Bader electrons overstates what the hole draws from the slab, most of all where its atom is bonded to the surface. A bond here is a distance within about 0.4 Å of the sum of two covalent radii.", "scale": "The calculation gives only differences, so each functional is made to match one measured line of each element, which no shift depends on: Hf 4f7/2 at 14.2 eV from the Fermi level in hafnium (as given by the X-Ray Data Booklet), with HSE06 made to match r²SCAN on HfCl4 gas instead; Cl 2p3/2 at 207.39 eV in HCl gas (as given by Beach, 1985); O 1s at 539.9 eV in H2O gas (as given by Ozaki et al., 2016). ", "known_errors": "Our lab check was on OH, water and small molecules on oxides, half of them on TiO₂. r²SCAN missed 14 measured shifts between two lines of one element in one sample by 0.30 eV on average, or 11% of their mean size (HSE06 by 0.31 eV and PBEsol by 0.29 eV), and by 1.1 at most, and had the right sign in 14 of the 14 of 0.2 eV or more. It missed 4 distances between lines of unlike elements by 0.34 eV on average, or 0.16% (HSE06 by 0.26 eV and PBEsol by 0.53 eV), and by 0.5 at most. That met our own marks. It had no case like this one, with such a species on this sort of substrate, so these values' errors may be larger. A transition metal's own line in a compound is less sure: r²SCAN missed 6 measured shifts of Ti, Cr, Fe and Co between gases by 0.45 eV on average, or 18% (HSE06 by 0.30 eV). The scale of Hf is set in a metallic crystal, and carries over to other materials less well. On such scales r²SCAN's binding energies of gases were off from measurements by -0.1 to +0.1 eV for Sn, -1.2 to -0.3 eV for Ti, -1.1 to -0.3 eV for Cr, +0.3 to +0.4 eV for Fe and +0.2 to +0.9 eV for Co (at most 0.3%), and no other element was tested. A distance between such a line and another element's has that error too, and shifts between like compounds should be surer. On the molecules by which we chose the PAW files, r²SCAN's shifts differed on average from those of all-electron PySCF, whose whole core relaxes, by 0.04 eV for Hf (2%; 3 molecules; 0.25 eV in the final-state part alone), 0.09 eV for Cl (3%; 7 molecules; 0.03 eV in the final-state part alone) and 0.03 eV for O (2%; 8 molecules; 0.05 eV in the final-state part alone). In tests on a few insulators and semiconductors, a line moved by 0.03 eV on average and 0.16 at most with the holes twice as far apart, at the same coverage (21 holes, in PBEsol); by 0.03 eV on average and 0.10 at most with a thicker slab (9 holes, in PBEsol); by 0.01 eV on average and 0.08 at most with a finer k-mesh (15 holes, in PBEsol); by 0.03 eV on average and 0.13 at most with a cutoff of 600 eV and exact projectors (9 holes, in r²SCAN). Between our thin slabs of one compound, the distance of the substrate's own lines from each other varies by up to about 0.4 eV (0.7 in SrTiO₃). No shift of a surface species from a free molecule was checked against measurements, and such a one also has the error of the face's vacuum level. The lines are for this coverage, and include the field of the species in the other cells. In three PBEsol tests outside metals, a quarter of the coverage moved a line by 0.14 to 0.37 eV, or 14 to 27% of the species' change to the vacuum level. A line also depends on its structure: bonds 0.02 Å shorter moved one molecule's Hf 4f by 0.22 eV.", "doubts_on_the_structure": ["It counts as whole, but has 1 Hf–Cl bond stretched by over 18%, and so has gone part of the way to a reaction."], "substrate": {"about": "Its own lines are of a hole on one atom near the clean slab's middle, which is only 4 Å under its outermost atoms, moved by their initial-state shifts to the mean of that element's atoms there.", "binding_energy_eV": {"Hf 4f7/2": {"r²SCAN": 21.57, "HSE06": 21.54, "PBEsol": 21.24}, "O 1s": {"r²SCAN": 535.48, "HSE06": 535.48, "PBEsol": 535.65}}, "standard_deviation_of_those_atoms'_levels_in_r²SCAN_eV": {"Hf": 0.1, "O": 0.33}, "electronic_permittivity_in_the_slab's_middle_in_r²SCAN": 4.5, "change_of_the_vacuum_level_from_the_clean_face's_in_r²SCAN_eV": 0.83}, "lines": [{"line": "Hf 4f7/2", "atom": "Hf1", "which_is": "Hf in HfCl4, bonded to 4 Cl, and to 2 O of the surface", "atoms_like_it_with_itself": 1, "bond_lengths_ang": {"Cl": [2.33, 2.53, 2.54, 2.75], "surface O": [1.99, 2.1]}, "height_over_the_clean_face's_outermost_heavy_atom_ang": 1.3, "binding_energy_eV": {"r²SCAN": 22.32, "HSE06": 22.35, "PBEsol": 21.91}, "shifts": [{"from": "the substrate's own line", "eV": {"r²SCAN": 0.75, "HSE06": 0.81, "PBEsol": 0.67}, "initial-state_part_in_r²SCAN_eV": 0.73, "final-state_part_in_r²SCAN_eV": 0.02}, {"from": "free HfCl4's Hf bonded to 4 Cl", "eV": {"r²SCAN": -1.95, "HSE06": -1.92, "PBEsol": -1.98}, "initial-state_part_in_r²SCAN_eV": -0.66, "final-state_part_in_r²SCAN_eV": -1.29}], "in_r²SCAN": {"bader_charge_without_and_with_the_hole_e": [2.48, 2.5], "species'_gain_of_bader_electrons_with_the_hole": 0.42, "correction_for_the_hole's_images_already_included_eV": 2.56}}, {"line": "Cl 2p3/2", "atom": "Cl2", "which_is": "Cl in HfCl4, bonded to Hf, and to 2 Hf of the surface", "atoms_like_it_with_itself": 1, "bond_lengths_ang": {"Hf": [2.75], "surface Hf": [2.91, 3.04]}, "height_over_the_clean_face's_outermost_heavy_atom_ang": 1.1, "binding_energy_eV": {"r²SCAN": 203.82, "HSE06": 203.83, "PBEsol": 203.84}, "shifts": [{"from": "free HfCl4's Cl bonded to Hf", "eV": {"r²SCAN": -2.31, "HSE06": -2.32, "PBEsol": -2.3}, "initial-state_part_in_r²SCAN_eV": -0.87, "final-state_part_in_r²SCAN_eV": -1.44}], "in_r²SCAN": {"bader_charge_without_and_with_the_hole_e": [-0.72, 0.0], "species'_gain_of_bader_electrons_with_the_hole": 0.2, "correction_for_the_hole's_images_already_included_eV": 2.5}}, {"line": "Cl 2p3/2", "atom": "Cl3", "which_is": "Cl in HfCl4, bonded to Hf, and to Hf of the surface", "atoms_like_it_with_itself": 2, "bond_lengths_ang": {"Hf": [2.54], "surface Hf": [2.77]}, "height_over_the_clean_face's_outermost_heavy_atom_ang": 1.6, "binding_energy_eV": {"r²SCAN": 203.78, "HSE06": 203.81, "PBEsol": 203.8}, "shifts": [{"from": "free HfCl4's Cl bonded to Hf", "eV": {"r²SCAN": -2.35, "HSE06": -2.34, "PBEsol": -2.33}, "initial-state_part_in_r²SCAN_eV": -1.09, "final-state_part_in_r²SCAN_eV": -1.26}], "in_r²SCAN": {"bader_charge_without_and_with_the_hole_e": [-0.68, 0.04], "species'_gain_of_bader_electrons_with_the_hole": 0.22, "range_of_the_like_atoms'_initial-state_shifts_from_this_one_eV": [0.0, 0.33], "correction_for_the_hole's_images_already_included_eV": 2.58}}, {"line": "Cl 2p3/2", "atom": "Cl4", "which_is": "Cl in HfCl4, bonded to Hf", "atoms_like_it_with_itself": 1, "bond_lengths_ang": {"Hf": [2.33]}, "height_over_the_clean_face's_outermost_heavy_atom_ang": 3.5, "binding_energy_eV": {"r²SCAN": 203.8, "HSE06": 203.83, "PBEsol": 203.84}, "shifts": [{"from": "free HfCl4's Cl bonded to Hf", "eV": {"r²SCAN": -2.33, "HSE06": -2.32, "PBEsol": -2.3}, "initial-state_part_in_r²SCAN_eV": -1.24, "final-state_part_in_r²SCAN_eV": -1.09}], "in_r²SCAN": {"bader_charge_without_and_with_the_hole_e": [-0.61, 0.11], "species'_gain_of_bader_electrons_with_the_hole": 0.25, "correction_for_the_hole's_images_already_included_eV": 2.81}}, {"line": "Hf 4f7/2", "atom": "Hf5", "which_is": "surface Hf bonded to 6 O, and to Cl of the species", "atoms_like_it_with_itself": 4, "bond_lengths_ang": {"O": [2.08, 2.1, 2.1, 2.13, 2.13, 2.17], "species Cl": [2.73]}, "height_over_the_clean_face's_outermost_heavy_atom_ang": -1.4, "binding_energy_eV": {"r²SCAN": 21.6, "HSE06": 21.59, "PBEsol": 21.25}, "shifts": [{"from": "the substrate's own line", "eV": {"r²SCAN": 0.04, "HSE06": 0.05, "PBEsol": 0.01}, "initial-state_part_in_r²SCAN_eV": 0.01, "final-state_part_in_r²SCAN_eV": 0.03}], "in_r²SCAN": {"bader_charge_without_and_with_the_hole_e": [2.62, 2.75], "range_of_the_like_atoms'_initial-state_shifts_from_this_one_eV": [-0.04, 0.25], "correction_for_the_hole's_images_already_included_eV": 2.28}}, {"line": "O 1s", "atom": "O6", "which_is": "surface O bonded to 3 Hf, and to Hf of the species", "atoms_like_it_with_itself": 1, "bond_lengths_ang": {"Hf": [2.1, 2.14, 2.56], "species Hf": [2.1]}, "height_over_the_clean_face's_outermost_heavy_atom_ang": -0.4, "binding_energy_eV": {"r²SCAN": 535.67, "HSE06": 535.71, "PBEsol": 535.82}, "shifts": [{"from": "the substrate's own line", "eV": {"r²SCAN": 0.19, "HSE06": 0.22, "PBEsol": 0.17}, "initial-state_part_in_r²SCAN_eV": 0.11, "final-state_part_in_r²SCAN_eV": 0.08}], "in_r²SCAN": {"bader_charge_without_and_with_the_hole_e": [-1.33, -0.82], "correction_for_the_hole's_images_already_included_eV": 2.4}}, {"line": "O 1s", "atom": "O7", "which_is": "surface O bonded to 2 Hf, and to Hf of the species", "atoms_like_it_with_itself": 1, "bond_lengths_ang": {"Hf": [2.15, 2.21], "species Hf": [1.99]}, "height_over_the_clean_face's_outermost_heavy_atom_ang": 0.0, "binding_energy_eV": {"r²SCAN": 535.63, "HSE06": 535.63, "PBEsol": 535.76}, "shifts": [{"from": "the substrate's own line", "eV": {"r²SCAN": 0.15, "HSE06": 0.15, "PBEsol": 0.11}, "initial-state_part_in_r²SCAN_eV": 0.08, "final-state_part_in_r²SCAN_eV": 0.07}], "in_r²SCAN": {"bader_charge_without_and_with_the_hole_e": [-1.28, -0.78], "correction_for_the_hole's_images_already_included_eV": 2.42}}], "agreement_of_the_functionals": {"shifts_whose_sign_they_agree_on": 7, "shifts_whose_sign_they_disagree_on": 0, "other_shifts_within_0.1_eV_of_zero_in_one_or_more": 1, "their_mean_span": "0.05 eV, or 4% of the shifts' mean size"}, "clean_face's_top_atoms'_binding_energies_in_r²SCAN_eV": ["O bonded to 2 Hf, 0.0 Å deep: 534.35", "Hf bonded to 6 O, 1.4 Å deep: 21.67", "O bonded to 3 Hf, 0.5 Å deep: 535.17", "Hf bonded to 7 O, 1.4 Å deep: 21.33", "O bonded to 4 Hf, 2.2 Å deep: 535.37", "O bonded to 3 Hf, 1.0 Å deep: 535.04", "O bonded to 3 Hf, 2.5 Å deep: 535.28"], "structure": {"about": "In Å, with z along the outward normal. The atoms with lines are numbered, and the rest of the species and the slab's nearest atoms follow.", "cell_ang": [[11.87, 0.0, 0.0], [-4.945, 11.033, 0.0], [0.0, 0.0, 23.0]], "atoms": ["Hf1 0.00 0.00 0.00", "Cl2 0.03 -2.75 -0.18", "Cl3 2.42 0.68 0.36", "Cl4 -0.75 -0.38 2.18", "Hf5 -0.04 3.17 -2.66", "O6 1.05 -0.65 -1.70", "O7 -1.56 0.06 -1.24", "Cl -0.30 2.51 -0.02", "O -2.02 2.55 -2.47", "O 0.36 1.19 -3.26", "Hf -0.61 -0.79 -2.98", "O -1.17 4.92 -2.37", "O 1.13 4.76 -3.44", "O 1.96 2.81 -2.02", "Hf 2.46 0.81 -2.40", "O -0.43 3.12 -4.79", "Hf -3.30 0.97 -2.24", "Hf 2.39 -2.79 -2.10", "O 0.54 -2.55 -3.43", "O 3.58 -1.04 -2.24", "O -2.34 0.16 -3.78", "O -1.89 -2.33 -2.66", "Hf -0.67 -4.13 -2.64", "O -3.66 6.36 -1.99", "O -4.43 -0.90 -1.82", "O 2.46 0.41 -4.41", "Hf 0.73 1.31 -5.32", "Hf -3.18 4.36 -2.48", "Hf 0.87 4.72 -5.56", "Hf 0.03 6.60 -2.73", "Hf 3.04 4.68 -2.21", "O 2.00 2.87 -5.49"]}, "run_times": ["the ground state of a slab in VASP, in PBEsol and then r²SCAN and then HSE06, with its answer to a field (113 atoms): 3,260 s on 16 vCPUs (AMD EPYC).", "a core hole of a slab in VASP, in PBEsol and then r²SCAN and then HSE06, 7 runs (113 atoms): 1,650 to 3,017 s each on 16 vCPUs (AMD EPYC)."]}